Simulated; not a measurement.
{"fragment": "AlH3(N(CH3)3)", "formula": "AlC3H12N", "covered_by": "Me-amd*, 4 in the cell, or 2.5 a nm²", "abbreviations": {"Me-amd": "N,N'-dimethylacetamidinate, C4H9N2"}, "face": "RuAl(100)", "about": "Part of a network of reactions for the thermal atomic layer deposition of RuAl on itself. The slab was cut from the crystal at rev-vdW-DF2's lattice (a = 2.993 Å), and is 8.8 Å thick, with its lowest 57% of atoms held and Al outermost. In rev-vdW-DF2 it had the lowest surface energy of 8 endings of 5 low-index faces that aren't polar, each in its smallest cell, at chemical potentials midway between those of the film's equilibria with its two neighbouring solids. In rev-vdW-DF2's tests of this slab with Cl, CO and an adatom, a finer k-mesh than the energies' moved an energy of adsorption by up to 0.02 eV (0.9%), a wider cell (where the site was the same) by 0.02 eV (0.9%), and more held layers by 0.02 eV (1.2%), where the percentages are of those energies' mean size.", "method": "Plane-wave PAW DFT in our DFT code. rev-vdW-DF2 made the structures and vibrations, from starts that learned potentials proposed, and r²SCAN+rVV10, optB88-vdW and RPBE are single points on those structures. optB88-vdW is close kin to rev-vdW-DF2, so their agreement shows little. RPBE has no dispersion, so it binds large fragments too weakly, to the slab and to each other. A star marks what is adsorbed. Energies are electronic, with no zero-point energy unless they say so. PET-MAD ran with D3 dispersion. The slab is Al72Ru54, with its lowest 72 atoms held, in a cell of 1.61 nm² by 30 Å, with a dipole correction. Its k-mesh is 2×2 shifted for structures and 3×3 for energies, which are extrapolated from a Gaussian smearing of 0.2 eV. Each energy had a search for lower electronic states. rev-vdW-DF2's also tested for a magnet, and the other methods have spin only where it found one. In a bond or a structure the slab's atoms are marked (s) and the layer's (l), and z is from the slab's highest atom under the layer alone. Atoms count as bonded within 1.22 times the sum of their covalent radii plus 0.1 Å, and hollows of different stacking aren't told apart. Wavenumbers are with the slab held still, so by the reduced mass the stretch of a bond to one of its atoms is too low, by up to about half where that atom is much the lighter. The layer is held still too, so the stretch of a heavy atom's bond to one of its light atoms can be several times too low. The layer's copies are spectators, and whatever the equation names is added to them. Every structure has that same count, which stay whole on the slab but are arranged anew, and its energy is taken against the layer alone, as its own search arranged it, which needn't be the lowest way. What is added can squeeze the spectators into the rest of a small cell, which can cost more than on a wide face at this coverage. Only a metal atom that is added, bare or in a complex, may bond to spectators, and not if one of its ligands is their like. Any other bond to one counts as another species, and so as another step. Whether such a layer would form, or last at a process's temperature, isn't tested here.", "the_layer_alone_in_rev-vdW-DF2": {"copies_by_their_bonds": {"N to 1 Al (×2)": 4}}, "known_errors": ["Against 9 binding energies of H, O and small molecules on Ru, Rh and Ir, derived from measurements, the mean absolute error was 0.33 eV (29% of the mean size) in rev-vdW-DF2, 0.49 (43%) in r²SCAN+rVV10, 0.33 (29%) in optB88-vdW and 0.29 (25%) in RPBE. In rev-vdW-DF2, all of them were too strong. RPBE's error is mostly that of NH₃ and two alkanes, which it binds too weakly or not at all. In rev-vdW-DF2, 7 differences between them of over 0.2 eV (0.61 on average) were 25% off, and 100% had the right sign. So rev-vdW-DF2 missed our pass mark (0.2 eV and 25%, with differences under 50% off and 85% right in sign). Trends between faces are barely tested. No measured case had a halogen, a precursor or a large ligand, or was on Mo or a compound.", "In all 26 whole reactions that were checked against tabulated enthalpies (of metal halides, carbonyls and RuO₄), all four methods put the way from the gaseous precursor to the film too far uphill, by a mean 1.6 to 1.9 eV a molecule (47% to 57% of the mean size). Their spread doesn't show this error, and how it's shared among the steps is unknown.", "That check is of clean faces. Among spectators only two values were checked, water's binding among O on Ru and CO's barrier to burning among O on Rh (with 0.44 of a layer, against the measured 0.5), and the mean absolute error was 0.18 eV (20% of the mean size) in rev-vdW-DF2, 0.33 (37%) in r²SCAN+rVV10, 0.18 (21%) in optB88-vdW and 0.27 (30%) in RPBE. These are too few for a pass.", "A lower arrangement may exist. A fragment that is no step's reactant has seldom had such a start.", "Of 161 random states and tops on covered faces, a search twice as long from another seed found one lower by over 0.1 eV for 29 (18%), by 1.12 eV at most, and only a higher one for 25. It found one for 1 of the 2 that had none.", "In 14 random cases with no spin in the narrower cells, VASP's r²SCAN+rVV10 gave the saddles' heights over their two ends within 0.008 eV of this program's on average (1.0% of their mean size), and 0.04 eV at worst."], "search": "The learned potential PET-MAD relaxed 56 starts, and then 32 changes to the lowest. The starts brought the free molecule down onto the layer or into a hole in it, or took its poses from the clean face, so a lower form may lie behind a barrier. One more lay on top of the layer, with its bonds held until DFT took over. Another learned potential relaxed the lowest again. DFT relaxed 5 of the proposed structures.", "reaction": "AlH3(N(CH3)3)(g) → AlH3(N(CH3)3)*", "its_energy_eV": {"covered": {"rev-vdW-DF2": -1.61, "r²SCAN+rVV10": -1.78, "optB88-vdW": -1.67, "RPBE": 0.08, "range": "1.86 eV, 145% of their mean size (0.17 eV without RPBE)", "signs": "differ, but only by RPBE's"}, "clean": {"rev-vdW-DF2": -2.11, "r²SCAN+rVV10": -2.33, "optB88-vdW": -2.07, "RPBE": -1.28}}, "rise_from_the_clean_face_eV": {"rev-vdW-DF2": 0.5, "r²SCAN+rVV10": 0.55, "optB88-vdW": 0.4, "RPBE": 1.36, "range": "0.96 eV, 137% of their mean size (0.15 eV without RPBE)", "signs": "agree"}, "in_rev-vdW-DF2": {"bonded": "Al to 4 Al and 1 Ru; H to 1 Al (×3)", "bonded_on_the_clean_face": "Al to 4 Al and 1 Ru; H to 1 Al (×3)", "bonds_to_the_slab_Å": {"Al1–Al(s)": [2.64, 2.65, 2.71, 2.78], "Al1–Ru(s)": [2.7], "H15–Al(s)": [1.74], "H16–Al(s)": [1.86], "H17–Al(s)": [1.8]}, "own_bonds_Å": {"Al1–N6": 2.23, "C2–N6": 1.48, "N6–C7": 1.48, "N6–C11": 1.48, "Al1–H15": 1.81, "Al1–H16": 1.73, "Al1–H17": 1.79}, "bader_charge_e": -0.7, "bader_charges_e": {"Al1": 1.85, "C2": 0.28, "N6": -1.08, "C7": 0.3, "C11": 0.3}, "work_function_eV": {"the_layer_alone": 2.05, "with_it": 1.81}, "wavenumbers_cm-1": "66 76 100 116 154 193 239 257 279 287 300 304 415 433 458 605 667 761 805 983 993 1000 1034 1073 1079 1102 1148 1196 1234 1235 1257 1362 1381 1381 1415 1418 1422 1429 1442 1444 1450 1457 2881 2897 2903 2988 3000 3015 3049 3058 3061", "to_the_nearest_spectators_Å": ["H12–H(l) 2.06", "H3–H(l) 2.12", "H17–H(l) 2.14"], "structure_Å": "Al1 0.00 0.00 1.42; C2 -0.10 -2.06 3.61; H3 0.86 -2.38 3.18; H4 -0.91 -2.50 3.02; H5 -0.17 -2.42 4.66; N6 -0.21 -0.59 3.56; C7 0.87 0.04 4.35; H8 0.82 -0.28 5.40; H9 1.84 -0.24 3.92; H10 0.77 1.13 4.29; C11 -1.52 -0.21 4.14; H12 -1.64 0.88 4.10; H13 -2.32 -0.68 3.56; H14 -1.57 -0.55 5.19; H15 -1.80 0.02 1.59; H16 0.11 1.70 1.70; H17 1.76 -0.17 1.66; Ru(s) 0.05 -0.06 -1.27; Al(s) 0.10 2.15 -0.11; Al(s) 2.26 -0.09 -0.07; Al(s) -2.17 -0.04 -0.10; Al(s) 0.09 -2.27 -0.18; H(l) -1.23 2.74 3.32; H(l) 2.62 -2.75 2.06; H(l) 2.52 1.78 2.13"}, "notes": ["Some of the clean face's values are from a cell of another width."], "run_times": ["a search for a fragment's layers with the learned potential PET-MAD (246 atoms): 6,100 s on 16 vCPUs (AMD EPYC).", "anneals by molecular dynamics, and relaxations with a learned potential, and not DFT (186 atoms): 142 s on one shared H100.", "relaxations with a learned potential, and not DFT, 2 runs (186 to 203 atoms): 2 to 7 s each on one shared H100.", "rev-vdW-DF2 relaxation of a slab in our DFT code, 9 runs (186 to 203 atoms): 217 to 580 s each on 16 vCPUs (AMD EPYC).", "rev-vdW-DF2 single point on a slab in our DFT code, with a search for lower electronic states, 2 runs (186 atoms): 68 to 484 s each on 16 vCPUs (AMD EPYC).", "a search for a fragment's poses with the learned potential PET-MAD (143 atoms): 1,242 s on 16 vCPUs (AMD EPYC).", "a search for a fragment's poses among spectators with the learned potential PET-MAD (203 atoms): 3,340 s on 16 vCPUs (AMD EPYC).", "r²SCAN+rVV10 single point on a slab in our DFT code, with a search for lower electronic states (186 atoms): 438 s on 16 vCPUs (AMD EPYC).", "optB88-vdW single point on a slab in our DFT code, with a search for lower electronic states (186 atoms): 164 s on 16 vCPUs (AMD EPYC).", "RPBE single point on a slab in our DFT code, with a search for lower electronic states (186 atoms): 140 s on 16 vCPUs (AMD EPYC).", "rev-vdW-DF2 single point on a slab in our DFT code, with a search for lower electronic states, 2 runs (203 atoms): 315 to 337 s each on 32 vCPUs (AMD EPYC).", "rev-vdW-DF2 force constants of an adsorbate by finite differences in our DFT code, 3 runs (203 atoms): 1,212 to 2,300 s each on 16 vCPUs (AMD EPYC, Intel Xeon).", "r²SCAN+rVV10 single point on a slab in our DFT code, with a search for lower electronic states, 2 runs (203 atoms): 235 to 237 s each on 32 vCPUs (Intel Xeon).", "optB88-vdW single point on a slab in our DFT code, with a search for lower electronic states, 2 runs (203 atoms): 116 to 243 s each on 32 vCPUs (Intel Xeon).", "RPBE single point on a slab in our DFT code, with a search for lower electronic states, 2 runs (203 atoms): 54 to 85 s each on 32 vCPUs (AMD EPYC).", "rev-vdW-DF2 relaxation with a molecule's height held in our DFT code, with the learned potential PET-MAD choosing the steps, 2 runs (203 atoms): 232 to 553 s each on 16 vCPUs (AMD EPYC)."]}